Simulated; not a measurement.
{"formula": "ZrPTe", "space_group": "P4/nmm", "property": "Bader charges", "method": {"name": "r²SCAN+rVV10, with Bader's analysis of the density", "program": "our DFT code", "known_error": "In our tests on over 100 crystals, our DFT code's and VASP's mean charges of an element differed by 0.01 e in the median, and by about 0.3 e at most, in perchlorates, where our DFT code's match a calculation with all the electrons."}, "notes": ["A Bader charge is not an oxidation state: in a salt it's usually smaller, and in an alloy it also counts how the atoms share the space.", "Our own script averages the atoms' charges, and gives any maximum of the density on a bond between two like atoms of a non-metal or metalloid to those atoms.", "Electrons between the atoms, as in an electride, count as an atom's unless the density has a maximum there.", "The values leave out spin–orbit coupling."], "structure": {"origin_choice": 2, "cell": {"a": 3.712, "c": 9.931}, "sites": [["Zr", "2c", 0.25, 0.25, 0.1943], ["P", "2a", 0.75, 0.25, 0], ["Te", "2c", 0.25, 0.25, 0.661]], "relaxed_in": "r²SCAN+rVV10", "starting_structure": "a calculated one from the Alexandria database"}, "values": {"mean_charges_e": {"Zr": 1.71, "P": -0.79, "Te": -0.91}, "mean_basin_volumes_Å3": {"Zr": 14.0, "P": 18.2, "Te": 36.2}}, "ground_state": {"method": "r²SCAN+rVV10", "program": "our DFT code", "energy_above_hull_meV_per_atom": 9, "magnetic_order": "none"}, "run_times": {"this_property": ["Our DFT code, r²SCAN+rVV10 single point with Bader charges (6 atoms, 845 k-points): 14 s on 4 vCPUs (AMD EPYC)."]}}